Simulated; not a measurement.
{"material": "amorphous Si₆₆Y₂₈Mg₆ oxynitride with 42% N", "family": "silicate glasses and oxynitrides", "design": {"base": "Si", "second": "Mg", "second_percent": 6, "third": "Y", "third_percent": 28, "fourth": null, "fourth_percent": 0, "nitrogen": 42}, "nominal_atomic_percent": {"Mg": 2.41, "N": 25.12, "O": 34.68, "Si": 26.53, "Y": 11.26}, "method": "One cell of this glass, which learned potentials quenched from the melt and DFT then relaxed. One cell's values scatter about the glass's. Springs kept the hot anions from pairing. So fast a quench leaves more disorder than a real glass has, and the composition may really crystallise or unmix. VASP then calculated the cells in r²SCAN+rVV10 at one k-point, without spin. A cell counts as relaxed if no force is over 0.15 eV/Å. A learned potential proposes how the ions follow a strain or a field, and directions in which it slides are pinned. That can leave one cell's modulus a fifth too high. The moduli are Voigt's averages, an upper bound. Neighbours are counted within 1.32 times the cation's usual distance to its three nearest anions, and their means are over the cations. The mean bond length averages each kind of bond's median. The formation energy is from the elements' crystals and molecules, whose runs had their own cutoff and k-meshes, with no correction. The electrons' responses are plain r²SCAN's. The spectrum is of independent electrons on a finer mesh, with the empty bands raised by HSE06's shift. Tauc's line is fitted where α is 30,000 to 200,000 per cm, and no gap is given where it ends well below the cells' lowest transitions. The index is at 633 nm, from ε∞ in a finite field, with that spectrum's dispersion.", "check_against_measurements": {"summary": "Against measurements on dense films and bulk glasses of oxides and oxynitrides, this method's mean error, and its root-mean-square error in a change, were: density 1% low and 5% (45 cases); Young's modulus 18% low and 21% (29 cases); index 1% high and 3% (34 cases); dielectric constant κ 3% low and 37% (76 cases); Tauc gap 13% low and 23% (31 cases, and 1 with no value). Over amorphous materials of all sorts, they were 1% high and 2% for 50 bond lengths, and 1% high and 13% for 53 coordination numbers. No formation energy or thermal conductivity was compared.", "properties": {"density": {"bar": "met", "least_change_taken_as_resolved": "12%"}, "Young's modulus": {"bar": "missed, with an error in a change of 21% (23% among films), against a bar of 11% and 64% for predicting no change", "least_change_taken_as_resolved": "26%"}, "refractive index": {"bar": "missed, with an error in a change of 4.1% among films, against a bar of 3.5% and 19% for predicting no change", "least_change_taken_as_resolved": "7%"}, "dielectric constant κ": {"bar": "missed, with an error in a change of 37% (45% among films), against a bar of 15% and 90% for predicting no change", "least_change_taken_as_resolved": "45%"}, "Tauc gap": {"bar": "missed, with an error in a change of 23%, against a bar of 9% and 39% for predicting no change", "least_change_taken_as_resolved": "26%"}, "mean bond length": {"bar": "missed, with an error in a change of 2.7% among films, against a bar of 2% and 22% for predicting no change", "least_change_taken_as_resolved": "4%"}, "mean coordination number": {"bar": "missed, with an error in a change of 13% (15% among films), against a bar of 10% and 69% for predicting no change", "least_change_taken_as_resolved": "17%"}}}, "atoms_in_the_cell": {"Mg": 2, "N": 26, "O": 35, "Si": 27, "Y": 12}, "density_g_per_cm3": 3.612, "youngs_modulus_gpa": 129.75, "mean_coordination": 4.805, "mean_bond_length_angstrom": 1.992, "formation_energy_ev_per_atom": -2.396, "static_dielectric_constant": 11.675, "refractive_index": 1.9, "tauc_gap_ev": 4.271, "bulk_modulus_gpa": 100.55, "shear_modulus_gpa": 50.489, "electronic_dielectric_constant": 3.51, "hse06_gap_between_levels_at_gamma_ev": 4.268, "failures": [], "structure_from_the_learned_potential": {"cubic_cell_side_angstrom": 10.886, "positions_angstrom": {"Mg": [[8.696, 3.494, 10.849], [5.285, 7.957, 2.439]], "N": [[4.368, 3.38, 0.394], [4.517, 7.441, 7.217], [2.057, 3.047, 9.455], [5.968, 1.225, 1.065], [8.54, 4.389, 3.978], [0.33, 3.253, 4.896], [6.884, 7.489, 1.242], [5.743, 7.133, 9.751], [0.096, 9.395, 9.784], [3.56, 3.41, 4.418], [4.432, 4.284, 7.138], [7.321, 8.029, 7.433], [0.28, 0.408, 5.269], [8.825, 1.669, 4.524], [2.961, 6.799, 5.019], [4.651, 0.145, 4.223], [9.561, 9.233, 6.281], [8.599, 5.239, 1.231], [9.768, 7.686, 0.955], [5.254, 8.291, 4.459], [10.64, 2.693, 7.662], [1.364, 5.941, 2.1], [1.809, 7.807, 0.377], [2.428, 9.317, 3.468], [6.775, 5.599, 7.733], [6.911, 3.241, 6.101]], "O": [[9.985, 9.683, 3.403], [6.96, 10.025, 3.231], [6.377, 4.082, 2.396], [8.562, 2.638, 1.75], [5.654, 5.737, 5.304], [4.328, 1.687, 6.557], [5.982, 9.715, 10.634], [9.481, 6.454, 8.338], [2.497, 5.227, 10.72], [1.738, 0.291, 7.652], [1.112, 5.014, 6.823], [10.444, 3.855, 10.172], [0.758, 8.489, 5.093], [2.849, 0.976, 2.637], [5.529, 1.786, 9.187], [2.818, 8.97, 8.891], [10.677, 1.294, 9.777], [6.821, 10.202, 5.839], [4.481, 9.771, 1.782], [4.148, 6.519, 1.55], [8.799, 6.224, 5.93], [2.914, 9.262, 6.207], [4.727, 10.292, 7.784], [1.813, 2.931, 1.303], [1.164, 0.275, 0.86], [8.621, 6.998, 3.316], [3.709, 0.339, 10.693], [10.78, 6.152, 4.472], [1.224, 6.996, 8.745], [2.243, 2.787, 6.702], [8.142, 8.627, 9.956], [9.483, 10.442, 0.539], [6.855, 3.544, 10.463], [0.132, 1.544, 2.82], [8.159, 10.807, 7.852]], "Si": [[6.656, 8.253, 10.604], [8.016, 4.052, 2.359], [2.605, 6.469, 1.07], [5.918, 9.854, 4.464], [2.739, 3.539, 0.048], [2.441, 8.393, 4.87], [10.559, 1.782, 4.424], [3.814, 8.999, 7.593], [3.627, 10.395, 3.04], [9.189, 5.91, 4.376], [10.466, 9.754, 4.949], [1.47, 1.464, 1.922], [0.716, 3.422, 6.509], [7.978, 9.496, 6.854], [4.655, 7.042, 5.421], [1.561, 8.317, 9.687], [0.02, 10.874, 10.684], [5.986, 4.665, 6.541], [9.522, 8.88, 10.698], [8.17, 6.523, 7.426], [5.971, 7.133, 8.099], [8.122, 3.095, 4.994], [5.706, 2.403, 10.696], [5.05, 10.761, 0.545], [3.753, 3.167, 6.052], [8.398, 6.897, 1.687], [0.369, 2.81, 9.221]], "Y": [[5.867, 5.378, 0.459], [10.885, 5.833, 0.144], [0.562, 8.117, 2.552], [6.327, 1.111, 7.28], [8.392, 0.442, 2.481], [10.48, 0.344, 7.527], [1.82, 4.952, 4.073], [2.801, 5.269, 8.24], [3.361, 1.126, 8.773], [0.024, 6.98, 6.733], [4.776, 2.541, 2.783], [2.594, 0.575, 5.628]]}}, "structure_relaxed_by_dft": {"cubic_cell_side_angstrom": 10.875, "positions_angstrom": {"Mg": [[8.693, 3.496, 10.834], [5.272, 7.948, 2.431]], "N": [[4.373, 3.387, 0.389], [4.519, 7.431, 7.208], [2.06, 3.046, 9.442], [5.978, 1.208, 1.056], [8.545, 4.397, 3.975], [0.289, 3.261, 4.896], [6.874, 7.503, 1.247], [5.729, 7.102, 9.745], [0.102, 9.38, 9.774], [3.541, 3.385, 4.408], [4.415, 4.287, 7.119], [7.323, 8.002, 7.435], [0.249, 0.419, 5.272], [8.787, 1.663, 4.487], [2.948, 6.795, 5.03], [4.671, 0.158, 4.203], [9.55, 9.198, 6.282], [8.558, 5.246, 1.219], [9.759, 7.68, 0.952], [5.238, 8.285, 4.447], [10.617, 2.693, 7.666], [1.355, 5.919, 2.084], [1.819, 7.805, 0.387], [2.421, 9.325, 3.476], [6.778, 5.578, 7.721], [6.887, 3.236, 6.073]], "O": [[9.973, 9.668, 3.404], [6.965, 10.005, 3.22], [6.38, 4.043, 2.424], [8.572, 2.642, 1.741], [5.651, 5.735, 5.294], [4.31, 1.675, 6.552], [5.946, 9.696, 10.593], [9.491, 6.444, 8.365], [2.51, 5.233, 10.698], [1.726, 0.274, 7.641], [1.099, 5.016, 6.825], [10.445, 3.861, 10.174], [0.775, 8.511, 5.12], [2.853, 0.975, 2.638], [5.521, 1.785, 9.176], [2.834, 8.959, 8.883], [10.675, 1.299, 9.778], [6.816, 10.168, 5.837], [4.473, 9.755, 1.775], [4.146, 6.503, 1.565], [8.832, 6.199, 5.95], [2.945, 9.272, 6.199], [4.754, 10.28, 7.792], [1.816, 2.93, 1.296], [1.166, 0.266, 0.864], [8.603, 7.003, 3.318], [3.696, 0.356, 10.683], [10.78, 6.198, 4.444], [1.22, 6.988, 8.762], [2.221, 2.779, 6.681], [8.12, 8.625, 9.945], [9.463, 10.442, 0.522], [6.853, 3.54, 10.457], [0.138, 1.546, 2.815], [8.15, 10.792, 7.85]], "Si": [[6.632, 8.24, 10.591], [8.021, 4.055, 2.356], [2.604, 6.459, 1.076], [5.924, 9.84, 4.452], [2.745, 3.542, 0.046], [2.451, 8.397, 4.875], [10.524, 1.787, 4.411], [3.834, 8.993, 7.587], [3.629, 10.384, 3.038], [9.185, 5.917, 4.376], [10.446, 9.746, 4.951], [1.475, 1.464, 1.918], [0.693, 3.425, 6.506], [7.969, 9.471, 6.859], [4.646, 7.034, 5.411], [1.582, 8.322, 9.693], [0.027, 10.86, 10.672], [5.977, 4.657, 6.53], [9.503, 8.873, 10.681], [8.177, 6.498, 7.441], [5.968, 7.109, 8.095], [8.116, 3.097, 4.984], [5.701, 2.399, 10.688], [5.04, 10.747, 0.536], [3.736, 3.16, 6.05], [8.384, 6.9, 1.685], [0.373, 2.815, 9.217]], "Y": [[5.873, 5.365, 0.482], [0.016, 5.87, 0.045], [0.544, 8.066, 2.587], [6.322, 1.103, 7.27], [8.365, 0.454, 2.443], [10.454, 0.341, 7.537], [1.805, 4.935, 4.051], [2.795, 5.279, 8.232], [3.362, 1.128, 8.75], [0.04, 6.998, 6.727], [4.808, 2.498, 2.833], [2.56, 0.583, 5.603]]}}, "run_times": ["melt and quench on the learned potential PET-MAD-S 1.6 (with VASP's single points, to correct its pressure), 6 runs (99 to 102 atoms): 5,147 to 6,900 s each on 4 vCPUs (AMD EPYC).", "r²SCAN+rVV10 relaxation in VASP, 6 runs (99 to 102 atoms): 268 to 703 s each on 16 vCPUs (AMD EPYC).", "r²SCAN response to a field in VASP, 4 runs (99 to 102 atoms): 1,062 to 1,770 s each on 16 vCPUs (AMD EPYC).", "r²SCAN+rVV10 force constants in VASP, 4 runs (99 to 102 atoms): 435 to 905 s each on 16 vCPUs (AMD EPYC, Intel Xeon).", "r²SCAN+rVV10 elastic constants in VASP, 6 runs (99 to 102 atoms): 643 to 1,547 s each on 16 vCPUs (AMD EPYC, Intel Xeon).", "HSE06 levels in VASP, 4 runs (99 to 102 atoms): 127 to 332 s each on 16 vCPUs (AMD EPYC, Intel Xeon).", "r²SCAN optical spectrum in VASP, 4 runs (99 to 102 atoms): 561 to 743 s each on 16 vCPUs (AMD EPYC)."]}